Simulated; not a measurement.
{"step": "CH3CHCH3* → CH3CCH3* + H*", "face": "CoSi(100)", "about": "Part of a network of reactions for the thermal atomic layer deposition of CoSi on itself. The slab was cut from the crystal at rev-vdW-DF2's lattice (a = 4.419 Å), and is 7.5 Å thick, with its lowest 50% of atoms held and Co and Si outermost. In rev-vdW-DF2 it had the lowest surface energy, by only 1 to 3%, of 29 endings of 6 low-index faces that aren't polar, each in its smallest cell, at chemical potentials midway between those of the film's equilibria with its two neighbouring solids. In rev-vdW-DF2's tests of this slab with Cl, CO and an adatom, a finer k-mesh than the energies' moved an energy of adsorption by up to 0.008 eV (0.5%), a wider cell (where the site was the same) by 0.005 eV (0.3%), and more held layers by 0.01 eV (0.7%), where the percentages are of those energies' mean size. The clean slab has no moment in rev-vdW-DF2, but r²SCAN+rVV10 has a magnetic state that is 20 meV an atom lower, which isn't used.", "method": "Plane-wave PAW DFT in our DFT code. rev-vdW-DF2 made the structures and vibrations, from starts that learned potentials proposed, and r²SCAN+rVV10, optB88-vdW and RPBE are single points on those structures. optB88-vdW is close kin to rev-vdW-DF2, so their agreement shows little, and RPBE has no dispersion, so it binds large fragments too weakly. A star marks what is adsorbed. Each fragment is alone in its cell on a clean face, where a film that grows is crowded and rough. Energies are electronic, with no zero-point energy unless they say so. The slab is Co48Si48, with its lowest 48 atoms held, in a cell of 1.17 nm² by 25 Å, with a dipole correction. Its k-mesh is 2×2 shifted for structures and 3×3 for energies, which are extrapolated from a Gaussian smearing of 0.2 eV. Each energy had a search for lower electronic states. rev-vdW-DF2's also tested for a magnet, and the other methods have spin only where it found one. Wavenumbers are with the slab held still, so by the reduced mass the stretch of a bond to one of its atoms is too low, by up to about half where that atom is much the lighter. Reactants and products are each at their lowest found, and apart, from runs that aren't among those timed here. Atoms count as bonded within 1.22 times the sum of their covalent radii plus 0.1 Å, and hollows of different stacking aren't told apart.", "search": "The learned potential PET-MAD began 18 scans and 40 guesses with the bonds half made, and refined the lowest, which it also tried at 24 other places. Another learned potential climbed from 32 copies of the lowest tops. DFT tried 2 of the lowest paths, and a lower one may exist. Moves between sites and conformers are taken to be faster than the step. One calculator jumped between all these structures, which is the likely cause of any warning on its trajectory's energy.", "known_errors": ["Against 15 barriers of small molecules on Ru, Rh, Ir and NiAl, derived from measurements (three are those of functionals that match molecular beams, one of them RPBE), the mean absolute error was 0.41 eV (46% of the mean size) in rev-vdW-DF2, 0.50 (55%) in r²SCAN+rVV10, 0.35 (39%) in optB88-vdW and 0.16 (18%) in RPBE. On average rev-vdW-DF2 put the 7 from the gas 0.56 eV (77%) too low, the 5 splittings on the surface 0.29 eV (31%) too low and the 3 recombinations 0.28 eV (22%) too high. In rev-vdW-DF2, 29 differences between them of over 0.2 eV (0.87 on average) were 58% off, and 86% had the right sign. So rev-vdW-DF2 missed our pass mark (0.2 eV and 25%, with differences under 50% off and 85% right in sign). RPBE met it. Trends between faces are barely tested. No measured case had a halogen, a precursor or a large ligand, or was on Mo or a silicide.", "A random 162 steps were searched again on PET-MAD alone, about three times as hard and from another seed. In rev-vdW-DF2 its top was over 0.1 eV lower (about 14% of a typical barrier) in 24, and that much higher in 11. Only 10 of the lower ones were converged saddles that lead to the products, and those were at most 0.5 eV lower.", "As a test of the program alone, VASP made r²SCAN+rVV10 single points on the same structures for 1099 steps of smaller fragments without spin. Its barriers differed from our DFT code's by a mean 0.004 eV (0.6% of their mean size), and by at most 0.03."], "outcome": "The top is a saddle that was converged on DFT's forces, with a negative curvature along its mode. DFT relaxations from its two sides gave the structures before and after it. Those could stop at 0.05 eV/Å, so either may be a shelf and no true minimum.", "top_above_the_reactants_eV": {"rev-vdW-DF2": 0.49, "r²SCAN+rVV10": 0.56, "optB88-vdW": 0.52, "RPBE": 0.56, "range": "0.07 eV, 13% of their mean size (0.07 eV without RPBE)"}, "reaction_energy_eV": {"rev-vdW-DF2": 0.29, "r²SCAN+rVV10": 0.24, "optB88-vdW": 0.37, "RPBE": 0.47, "range": "0.23 eV, 67% of their mean size (0.13 eV without RPBE)", "signs": "agree"}, "rates": {"about": "By transition-state theory, at kT/h over the highest in free energy of the top and the two sides, with no tunnelling, diffusion or count of equivalent paths. Where two fragments meet, a constant is per site, and is to be multiplied by both coverages. The adsorbate's atoms vibrate harmonically on a rigid slab, with imaginary modes and those under 50 cm⁻¹ raised to that, which understates the entropy of what is loosely bound.", "°C": [200, 300, 400], "forward": {"rev-vdW-DF2_zero_point_change_to_the_top_eV": -0.13, "rev-vdW-DF2_prefactor_over_the_top_at_300_°C_per_s": "4.6e+12", "log10_rate_constant_per_s": {"rev-vdW-DF2": [8.8, 9.5, 10.0], "r²SCAN+rVV10": [8.0, 8.9, 9.5], "optB88-vdW": [8.4, 9.2, 9.8], "RPBE": [8.0, 8.8, 9.5], "range": [0.8, 0.7, 0.5], "range_without_RPBE": [0.8, 0.6, 0.5]}}, "backward": {"rev-vdW-DF2_zero_point_change_to_the_top_eV": 0.02, "rev-vdW-DF2_prefactor_over_the_top_at_300_°C_per_s": "2.4e+13", "log10_rate_constant_per_s": {"rev-vdW-DF2": [11.0, 11.5, 11.9], "r²SCAN+rVV10": [9.7, 10.4, 10.9], "optB88-vdW": [11.5, 11.9, 12.2], "RPBE": [12.1, 12.4, 12.6], "range": [2.4, 2.0, 1.7], "range_without_RPBE": [1.8, 1.5, 1.3]}}}, "in_rev-vdW-DF2": {"apart": {"CH3CHCH3*": "C to 1 Si; H to 1 Co", "CH3CCH3*": "C to 1 Co; H to 1 Co; C to 1 Co and 1 Si", "H*": "H to 1 Co and 1 Si"}, "along_the_path": {"before": {"eV_against_the_top_on_the_structures_mesh": -0.43, "parting_C5–H6_Å": 1.18, "bonded": "C to 1 Co and 1 Si; H to 1 Co"}, "top": {"eV_against_the_top_on_the_structures_mesh": 0.0, "parting_C5–H6_Å": 1.78, "bonded": "C to 1 Co and 1 Si; H to 1 Co"}, "after": {"eV_against_the_top_on_the_structures_mesh": -0.15, "parting_C5–H6_Å": 2.35, "bonded": "C to 1 Co and 1 Si; H to 1 Co and 1 Si"}}, "at_the_top": {"bonds_to_the_slab_Å": {"C5–Si(s)": [1.91], "C5–Co(s)": [2.1], "H6–Co(s)": [1.5]}, "own_bonds_Å": {"C1–C5": 1.52, "C5–C7": 1.52}, "bader_charge_e": -0.78, "bader_charges_e": {"C1": 0.03, "C5": -0.72, "C7": 0.03}, "work_function_eV": {"clean": 4.79, "with_it": 4.54}, "d_band_centre_of_the_bonded_atoms_when_clean_eV": -1.05, "largest_move_of_a_slab_atom_Å": 0.18, "wavenumbers_cm-1": "615i 104 139 157 207 249 272 288 405 455 517 882 927 971 1032 1108 1131 1341 1360 1406 1413 1429 1432 1966 2893 2905 2950 2958 2961 3002", "structure_Å": "C1 0.00 0.00 2.55; H2 0.72 -0.44 3.26; H3 -0.42 -0.82 1.94; H4 -0.83 0.43 3.14; C5 0.65 1.09 1.71; H6 2.11 0.10 1.48; C7 1.22 2.19 2.60; H8 1.62 3.04 2.03; H9 0.43 2.57 3.27; H10 2.03 1.79 3.24; Si(s) -0.28 1.70 0.16; Co(s) 1.88 0.58 0.08"}}, "run_times": ["a search for a fragment's poses with the learned potential PET-MAD (106 atoms): 419 s on 16 vCPUs (AMD EPYC).", "a search for a step's saddles with the learned potential PET-MAD (106 atoms): 1,519 s on 16 vCPUs (AMD EPYC).", "rev-vdW-DF2 search for a saddle and its ends in our DFT code, with the learned potential PET-MAD choosing the steps (106 atoms): 1,159 s on 16 vCPUs (Intel Xeon).", "rev-vdW-DF2 relaxation of a slab in our DFT code (96 atoms): 26 s on 16 vCPUs (AMD EPYC).", "rev-vdW-DF2 single point on a slab in our DFT code, with a search for lower electronic states, 3 runs (96 to 106 atoms): 18 to 636 s each on 16 vCPUs (AMD EPYC, Intel Xeon).", "r²SCAN+rVV10 single point on a slab in our DFT code, with a search for lower electronic states, 2 runs (96 to 106 atoms): 173 to 182 s each on 16 vCPUs (AMD EPYC).", "optB88-vdW single point on a slab in our DFT code, with a search for lower electronic states, 2 runs (96 to 106 atoms): 42 to 60 s each on 16 vCPUs (AMD EPYC, Intel Xeon).", "RPBE single point on a slab in our DFT code, with a search for lower electronic states, 2 runs (96 to 106 atoms): 36 to 74 s each on 16 vCPUs (AMD EPYC, Intel Xeon).", "searches for saddles and their ends with a learned potential, and not DFT (106 atoms): 7 s on one shared H100.", "rev-vdW-DF2 force constants of an adsorbate by finite differences in our DFT code, 2 runs (106 atoms): 527 to 1,450 s each on 16 vCPUs (AMD EPYC, Intel Xeon)."]}